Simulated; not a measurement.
{"material": "amorphous Al₂SiO₅", "defect": "interstitial H", "method": "These results are calculated by density functional theory, in the hybrid HSE06 unless a key names another functional. The film is modelled by 6 periodic cells, with no surface, which were chosen from 8 for a low energy, a wide gap and few dangling bonds. First the learned potential PET-MAD-S 1.6 quenched them from the melt at about 70 K/ps, with springs to keep hot anions from pairing. r²SCAN then aged each by keeping whichever of over 100 local disturbances lowered it, and r²SCAN+rVV10 relaxed it to zero stress. Plain r²SCAN then relaxed its atoms once more. Each site is a random hollow of a cell. The film only relaxes about the defect, and isn't melted or annealed with it, so an impurity that was there during growth may be bonded otherwise. The search can move the defect by a bond or more, and to another place at each charge. Our plane-wave PAW DFT code relaxed each charge at fixed volume and spin, first in r²SCAN (500 eV) from distorted starts and from the neighbouring charges' structures, and then in HSE06 (450 eV) from the best of those, at the k-point (¼, ¼, ¼), with Γ too for the band edges. Spin–orbit coupling and zero-point motion are left out. Charged cells have Kumagai and Oba's correction, and vertical levels that of Gake et al., both in our own code, with the film's dielectric constants from perturbation theory in r²SCAN, at Γ in one to three of its cells.", "known_error": "In our tests, mostly on vacancies, H and main-group guests in oxides and nitrides, a site's thermodynamic level in HSE06 moved by 0.05 eV in VASP at the same structures (root mean square), by 0.2 in a cell four times as large, and by 0.2 with 60% more starts, which moved a mean of six sites by 0.1. Most hardly moved, and a few by 1 eV or more. Those starts moved HSE06's vertical levels by 0.4 eV, and formation energies in both HSE06 and r²SCAN by 0.2, apart from two sites in Si₃N₄. Where we compared them, HSE06's gaps of such cells lay from about 1.5 eV under measured ones (SiO₂ and AlN) to about 1 over (Nb₂O₅), so whether a level near an edge is in a real film's gap isn't settled.", "check_against_measurements": "In HSE06, eleven vertical levels in amorphous oxides were 0.9 eV from measured absorption, photoemission and detrapping energies (root mean square), which misses our bar of 0.6, though an absorption also has the attraction that these leave out. The error in a change was 1.2 eV, against 2.1 for predicting none. HSE06's thermodynamic levels in two silicate glasses failed against redox potentials in melts: under 80% of pairs were in order, and changes were worse than predicting none. A melt compensates each charge and these cells don't, and the errors follow the defect's charge, by about 1 eV for each unit.", "warnings": ["Some of these results are doubtful; see the notes after them."], "definitions": "A level is the Fermi level at which two relaxed charges are equal in energy, whatever barrier lies between them. A vertical level keeps the atoms of its first charge, and has no attraction between electron and hole. Each method's edges are its own highest filled and lowest empty levels of the same cell with nothing added. They can be tail states, and they and the film's own traps can lie on the miscoordinated atoms that a fast quench leaves. U is the level at which a charge gains an electron less that at which it loses one. It is given only at sites where every carrier is on or beside the defect, so its mean needn't be the difference of the mean levels. A carrier counts as spread if under about half of it lies in a sphere of 15 atoms' volume. So small a cell can't hold a shallow, hydrogen-like state. A state with no unpaired electron is spin-restricted. Each method has its own state of each charge, which is the lowest that it found, except that one with a spread carrier has to be 0.7 eV lower to count, and one with a carrier trapped elsewhere 0.5 eV. Charges that weren't tried can be lower, as the film itself can trap further carriers. A bond is any contact within 0.45 Å of the covalent radii's sum that no third atom bridges at over 80°. Formation energies have the Fermi level at the method's own valence edge, and exchange atoms with H₂ molecules. They leave out what the glass itself gained, where undoing the defect shows a gain. An atom's spin or share is that in its Voronoi cell.", "charges_tried": ["+1", "0", "−1"], "site": "4 of 6", "place_angstrom": [9.59, 6.62, 4.76], "the_host_cells_atoms_by_number_of_bonds_in_r2scan": {"Al": {"4": 18, "5": 10}, "O": {"2": 32, "3": 38}, "Si": {"4": 14}}, "structure_before_relaxing_made_from_the_r2scan_host": {"lattice_angstrom": [[10.926, -0.213, -0.21], [-0.213, 11.129, -0.059], [-0.21, -0.06, 11.373]], "positions_angstrom": {"Al1": [10.0, 1.47, 10.23], "Al2": [3.69, 10.87, 7.32], "Al3": [9.95, 1.62, 2.02], "Al4": [9.82, 5.96, 1.42], "Al5": [5.88, 5.99, 9.34], "Al6": [1.77, 3.12, 2.97], "Al7": [2.98, 7.51, 5.76], "Al8": [1.18, 3.18, 8.48], "Al9": [6.6, 6.09, 1.2], "Al10": [0.77, 9.32, 4.86], "Al11": [3.62, 2.87, 5.67], "Al12": [2.98, 0.71, 4.6], "Al13": [1.22, 1.07, 0.78], "Al14": [10.4, 7.32, 9.22], "Al15": [5.35, 3.77, 0.96], "Al16": [4.93, 5.33, 3.99], "Al17": [-0.33, 4.64, 10.4], "Al18": [6.81, 1.08, 1.18], "Al19": [8.68, 5.69, 7.91], "Al20": [7.74, 8.17, 2.34], "Al21": [1.74, 6.27, 3.67], "Al22": [2.37, 0.58, 9.77], "Al23": [8.44, 3.48, 0.31], "Al24": [7.26, 8.4, 8.08], "Al25": [7.61, 3.24, 8.7], "Al26": [5.52, 8.25, 11.41], "Al27": [3.51, 3.66, 9.93], "Al28": [5.66, 2.2, 3.63], "O29": [5.34, 9.38, 4.23], "O30": [8.39, 2.62, 10.13], "O31": [2.82, 9.08, 6.75], "O32": [9.15, 1.38, 6.06], "O33": [2.52, 2.31, 9.28], "O34": [1.54, 7.72, 4.74], "O35": [0.38, 2.98, 6.96], "O36": [2.25, 2.08, 1.72], "O37": [2.45, 2.41, 4.42], "O38": [8.39, 6.2, 6.28], "O39": [10.24, 5.56, 8.85], "O40": [7.21, 1.9, 4.26], "O41": [5.42, 5.12, 2.27], "O42": [2.62, 6.77, 0.73], "O43": [5.22, 10.34, 6.67], "O44": [9.47, 3.7, 5.05], "O45": [3.12, 6.6, 7.2], "O46": [8.81, 3.63, 7.47], "O47": [6.91, 8.36, 6.22], "O48": [1.99, 10.75, 8.23], "O49": [2.98, 0.13, 0.08], "O50": [5.92, 7.44, 8.49], "O51": [1.88, 10.49, 4.3], "O52": [1.28, 4.69, 0.01], "O53": [6.09, 6.08, 5.01], "O54": [2.08, 4.69, 8.91], "O55": [3.59, 1.15, 6.25], "O56": [0.25, 9.55, 6.5], "O57": [8.29, 6.78, 1.36], "O58": [5.67, 6.51, 10.99], "O59": [0.54, 6.9, 2.2], "O60": [9.47, 4.91, 2.76], "O61": [1.68, 9.13, 0.89], "O62": [0.85, 8.37, 8.78], "O63": [3.99, 8.98, 11.11], "O64": [0.04, 0.26, 2.01], "O65": [6.2, 10.88, 2.12], "O66": [6.89, 9.19, 10.92], "O67": [9.0, 0.02, 10.45], "O68": [-0.01, 2.99, 3.23], "O69": [3.73, 9.89, 2.17], "O70": [4.34, 0.44, 9.05], "O71": [3.47, 6.31, 4.38], "O72": [5.65, 2.29, 1.85], "O73": [9.34, 0.54, 3.49], "O74": [4.63, 0.71, 3.82], "O75": [8.29, 2.04, 1.42], "O76": [6.45, 0.58, 10.73], "O77": [9.64, 4.75, 0.12], "O78": [10.66, 2.08, 0.48], "O79": [7.29, 4.99, 8.88], "O80": [7.94, 7.64, 3.97], "O81": [6.95, 4.37, 0.49], "O82": [-0.22, 7.35, 11.19], "O83": [8.76, 7.52, 8.55], "O84": [-0.18, 3.1, 9.56], "O85": [0.68, 0.74, 10.4], "O86": [4.88, 2.62, 10.56], "O87": [8.56, 9.61, 1.85], "O88": [3.31, 4.0, 6.83], "O89": [7.45, 10.6, 5.13], "O90": [3.81, 4.4, 0.23], "O91": [4.84, 3.52, 4.49], "O92": [6.32, 2.11, 8.43], "O93": [10.36, 9.16, 3.6], "O94": [4.47, 4.92, 8.95], "O95": [2.35, 4.79, 2.47], "O96": [0.8, 5.05, 4.48], "O97": [7.27, 10.08, 8.53], "O98": [6.11, 7.85, 1.74], "Si99": [10.36, 4.15, 3.81], "Si100": [7.41, 10.44, 10.08], "Si101": [6.18, 9.73, 5.6], "Si102": [4.96, 10.42, 3.03], "Si103": [5.49, 1.43, 9.61], "Si104": [7.39, 6.96, 5.29], "Si105": [1.37, 9.35, 7.61], "Si106": [8.31, 0.87, 4.78], "Si107": [9.75, 2.86, 6.38], "Si108": [3.23, 5.19, 7.86], "Si109": [9.76, 10.24, 2.66], "Si110": [2.5, 5.15, 0.87], "Si111": [3.16, 9.81, 0.66], "Si112": [1.21, 7.61, 0.85], "H113": [9.59, 6.62, 4.76]}}, "gap_in_hse06_ev": 5.76, "gap_in_r2scan_ev": 4.61, "levels": [{"charges": "+1/0", "above_valence_edge_in_hse06_ev": 5.25, "below_conduction_edge_in_hse06_ev": 0.51, "above_valence_edge_in_r2scan_ev": 4.31, "notes_on_hse06": ["Here a carrier lies mainly on the film's atoms beyond the defect's first neighbours at charge 0, in a trap that the film has anyway or that the defect made."]}, {"charges": "0/−1", "above_valence_edge_in_hse06_ev": 3.3, "below_conduction_edge_in_hse06_ev": 2.46, "above_valence_edge_in_r2scan_ev": 2.42, "notes_on_hse06": ["Here a carrier lies mainly on the film's atoms beyond the defect's first neighbours at charge 0, in a trap that the film has anyway or that the defect made."]}, {"charges": "+1/−1", "above_valence_edge_in_hse06_ev": 4.28, "below_conduction_edge_in_hse06_ev": 1.48, "above_valence_edge_in_r2scan_ev": 3.36}], "states_in_hse06": [{"charge": "+1", "unpaired_electrons": 0, "carriers": "on or beside the defect", "lowest_of_the_charges_tried_at_fermi_levels": "below 4.28 eV", "formation_energy_in_hse06_ev": -3.48, "formation_energy_in_r2scan_ev": -2.54, "correction_included_in_hse06_ev": 0.31, "bonds_of_the_added_H": "O at 0.97 Å", "other_minima": [{"uncorrected_energy_over_this_in_hse06_ev": 0.3, "unpaired_electrons": 0}], "unpaired_electrons_tried_in_either_method": [0], "starts": {"HSE06": 2, "r²SCAN": 22}, "largest_force_ev_per_angstrom": 0.026, "relaxed_positions_of_atoms_that_moved_over_0.15_angstrom": {"Al20": [7.66, 8.58, 1.25], "Al26": [5.43, 8.07, 10.91], "O50": [5.91, 7.59, 9.0], "O57": [8.29, 6.91, 1.17], "O58": [5.51, 6.26, 11.01], "O60": [9.46, 5.09, 2.79], "O63": [3.96, 8.99, 10.89], "O64": [0.16, 0.33, 2.15], "O69": [3.85, 9.81, 2.05], "O87": [8.77, 9.75, 1.7], "O93": [10.25, 9.16, 3.72], "O98": [6.06, 7.93, 1.4], "H113": [8.88, 8.12, 4.11]}}, {"charge": "0", "unpaired_electrons": 1, "carriers": "some trapped elsewhere in the film", "formation_energy_in_hse06_ev": 1.77, "formation_energy_in_r2scan_ev": 1.77, "bonds_of_the_added_H": "O at 0.98 Å", "atoms_with_most_spin": [{"atom": "Al7", "spin": 0.55, "from_the_added_atom_angstrom": 5.5, "bonds": "O at 1.77, O at 1.85, O at 2.00, O at 2.05 Å"}], "other_minima": [{"uncorrected_energy_over_this_in_hse06_ev": 0.57, "unpaired_electrons": 1, "carriers": "on or beside the defect"}, {"uncorrected_energy_over_this_in_hse06_ev": 0.7, "unpaired_electrons": 1, "carriers": "on or beside the defect"}], "unpaired_electrons_tried_in_either_method": [1], "starts": {"HSE06": 3, "r²SCAN": 26}, "largest_force_ev_per_angstrom": 0.041, "relaxed_positions_of_atoms_that_moved_over_0.15_angstrom": {"Al7": [3.29, 7.62, 5.74], "Al20": [7.66, 8.57, 1.26], "Al26": [5.43, 8.07, 10.91], "O29": [5.51, 9.4, 4.1], "O31": [2.81, 9.17, 6.9], "O34": [1.74, 7.75, 4.74], "O40": [7.18, 1.74, 4.28], "O47": [6.85, 8.25, 6.31], "O48": [1.88, 10.87, 8.22], "O50": [5.91, 7.6, 9.01], "O53": [6.23, 6.0, 4.9], "O57": [8.29, 6.9, 1.18], "O58": [5.52, 6.26, 11.0], "O63": [3.95, 8.96, 10.89], "O64": [0.15, 0.31, 2.14], "O69": [3.85, 9.82, 2.03], "O71": [3.5, 6.1, 4.38], "O80": [8.1, 7.63, 4.06], "O87": [8.78, 9.72, 1.74], "O89": [7.51, 10.48, 5.27], "O98": [6.06, 7.91, 1.39], "H113": [8.95, 8.11, 4.13]}}, {"charge": "−1", "unpaired_electrons": 0, "lowest_of_the_charges_tried_at_fermi_levels": "above 4.28 eV", "formation_energy_in_hse06_ev": 5.07, "formation_energy_in_r2scan_ev": 4.19, "correction_included_in_hse06_ev": 0.2, "bonds_of_the_added_H": "Si at 1.58 Å", "unpaired_electrons_tried_in_either_method": [0], "starts": {"HSE06": 1, "r²SCAN": 17}, "largest_force_ev_per_angstrom": 0.015, "relaxed_positions_of_atoms_that_moved_over_0.15_angstrom": {"Al4": [9.8, 5.78, 1.59], "Al6": [1.65, 3.24, 3.15], "Al13": [1.14, 1.21, 0.89], "Al23": [8.61, 3.52, 0.54], "O36": [2.15, 2.17, 1.87], "O44": [9.46, 3.9, 5.05], "O57": [8.31, 6.65, 1.61], "O60": [9.3, 4.16, 2.25], "O68": [-0.1, 2.83, 3.44], "O77": [9.64, 4.94, 0.01], "O78": [10.58, 2.19, 0.56], "O80": [7.94, 7.76, 4.08], "O82": [-0.12, 7.42, 11.04], "O89": [7.43, 10.65, 5.29], "O96": [0.92, 4.77, 4.17], "Si99": [10.22, 4.21, 3.67], "H113": [9.95, 5.76, 3.58]}}], "notes_on_the_results": {"warnings": ["HSE06 often shares a hole between two O in silica, as at five of our six sites of Al there, where spin resonance finds it on one."]}}